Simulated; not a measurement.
{"formula": "Sc6AgAl5", "space_group": "Cmmm", "property": "electric field gradients and quadrupole couplings", "method": {"name": "r²SCAN", "program": "dft", "known_error": "In our tests on 74 crystals, 83 quadrupole couplings of various elements lay typically 10% from the measured ones, and within 25% four times in five, though small ones can be far off."}, "notes": ["The gradients are for atoms at rest. Vzz is the tensor's principal value of largest size. A coupling is the size of eQVzz/h, for the isotope's tabulated quadrupole moment Q (Stone, IAEA, INDC(NDS)-0833, 2021). A site's number counts its element's sites in the structure's order."], "caution": "Some of these results are doubtful; see the notes after them.", "structure": {"cell": {"a": 4.779, "b": 14.352, "c": 6.816}, "sites": [["Sc", "4k", 0, 0, 0.2506], ["Sc", "8n", 0, 0.3338, 0.25], ["Ag", "2b", 0.5, 0, 0], ["Al", "2c", 0.5, 0, 0.5], ["Al", "4i", 0, 0.1658, 0], ["Al", "4j", 0, 0.1674, 0.5]], "relaxed_in": "r²SCAN", "starting_structure": "a calculated one from the Alexandria database"}, "values": {"sites": {"Sc1": {"Vzz_1e21_V_per_m2": -0.73, "asymmetry": 0.65, "isotope": "45Sc", "quadrupole_coupling_size_MHz": 3.89, "highest_NQR_line_MHz": 0.796}, "Sc2": {"Vzz_1e21_V_per_m2": -0.56, "asymmetry": 0.26, "isotope": "45Sc", "quadrupole_coupling_size_MHz": 2.95, "highest_NQR_line_MHz": 0.629}, "Ag": {"Vzz_1e21_V_per_m2": null}, "Al1": {"Vzz_1e21_V_per_m2": -1.31, "asymmetry": 0.04, "Vzz_axis": "along c", "isotope": "27Al", "quadrupole_coupling_size_MHz": 4.66, "highest_NQR_line_MHz": 1.4}, "Al2": {"Vzz_1e21_V_per_m2": 0.59, "asymmetry": 0.08, "Vzz_axis": "along c", "isotope": "27Al", "quadrupole_coupling_size_MHz": 2.09, "highest_NQR_line_MHz": 0.626}, "Al3": {"Vzz_1e21_V_per_m2": -0.17, "asymmetry": 0.1, "Vzz_axis": "along c", "isotope": "27Al", "quadrupole_coupling_size_MHz": 0.614, "highest_NQR_line_MHz": 0.184}}}, "ground_state": {"method": "r²SCAN", "program": "dft", "energy_above_hull_meV_per_atom": 9, "magnetic_order": "none"}, "notes_on_the_results": {"notes": ["In 10²¹ V/m², Vzz comes out as −0.38 (asymmetry 0.72) at Ag. That isn't given as a value, since it changes much with the k-points.", "By Löwdin's projections, Al1's p orbital along the axis of Vzz holds 1.02 electrons, and the two across it 0.83 each on average; Al2's p orbital along the axis of Vzz holds 0.82 electrons, and the two across it 0.91 each on average; Al3's p orbital along the axis of Vzz holds 0.85 electrons, and the two across it 0.84 each on average. These counts move charge from anions to cations, so they compare only between sites with like neighbours, and to about 0.03 electron. In our tests an imbalance of under 0.2 electron followed the gradient poorly.", "At Sc1 and Sc2, a coarser mesh of k-points may change the gradient by up to a quarter, or by 0.04 × 10²¹ V/m² where it is small."]}, "run_times": {"this_property": ["r²SCAN single point with electric field gradients, 2 runs (12 atoms): 9 s (384 k-points) and 12 s (900 k-points) on 16 vCPUs (AMD EPYC).", "r²SCAN single point (12 atoms, 384 k-points): 10 s on 16 vCPUs (AMD EPYC).", "Together these used 8.3 vCPU-minutes."]}}